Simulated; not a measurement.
{"formula": "CsNaPaBr6", "space_group": "P-31c", "property": "relaxed structure and formation energy", "method": {"name": "r²SCAN+rVV10", "program": "dft", "known_error": "On compounds of Pa to Cm in our tests, with or without rVV10, it missed over 50 measured formation enthalpies by 0.07 to 0.08 eV per atom and 147 volumes by 2.2% on average. Its competing phases and elements may have used any of our builds. Put on one zero, their energies agreed within 0.13 meV per atom in nine of ten, but about one magnetic run in fifty ended in another state."}, "notes": ["A learned potential took the relaxation's first steps, and DFT finished it. No distortion of lower symmetry was looked for, except any that an order of spins or orbitals brings, so the crystal may be unstable against one.", "The values with spin–orbit coupling rest on a further run, with no atom moved and the spins started along c. All the others leave it out. With Pa to Cm we haven't tested the coupling's effect on the formation energy against measurement, and it can differ much between functionals and between programs.", "The hull is built from a list of measured and predicted phases of these elements, in the same method. Most of those were relaxed by a learned potential and then loosely by DFT, which in a few left the potential's cell as it was.", "In our tests the cohesive energies of Th to Cm missed by up to 1 eV per atom.", "Our list of phases has no other structure of this formula, so none was compared.", "Few compounds of Pa have been made, so a missing competing phase is likelier than usual.", "A partly filled 5f shell has several states in r²SCAN, and a calculation can end in one that is up to 0.1 eV per atom above the lowest, with another gap and another ranking of the magnetic orders.", "The moments on protactinium are the spins alone, without the orbital moment, which opposes the spin and is usually as large or larger. The real moments on protactinium, and their order, may be quite different, or they may vanish.", "Protactinium has no stable isotope, so this crystal is radioactive.", "With spin–orbit coupling a gap in r²SCAN+rVV10 is usually too narrow, so it needn't be nearer the real one than the gap without.", "r²SCAN+rVV10 can choose the wrong magnetic order, or give one to a crystal that really has none."], "caution": "Some of these results are doubtful; see the notes after them.", "values": {"formation_energy_eV_per_atom": -1.807, "energy_above_hull_meV_per_atom": 48, "cohesive_energy_eV_per_atom": 3.77, "band_gap_eV": 1.27, "gap_is_direct": true, "least_direct_gap_eV": 1.27, "density_g_per_cm3": 3.85, "volume_Å3_per_atom": 41.53, "magnetic_order": "ferromagnetic", "kind_of_order_is_decided_in_this_method": false, "net_moment_μB_per_formula_unit": 1.0, "formation_energy_with_spin_orbit_eV_per_atom": -1.804, "band_gap_with_spin_orbit_eV": 1.02, "dimensions_of_bonding": 3, "is_polar": false, "nearest_neighbours_Å": {"Pa–Br": 2.81, "Na–Br": 2.93, "Cs–Br": 3.56}, "neighbours": {"Cs": "6 Br at 3.56 Å [CsBr₆ octahedron, angles 83 to 97°]", "Na": "6 Br at 2.93 Å [NaBr₆ octahedron, angles 81 to 96°]", "Pa": "6 Br at 2.81 Å [PaBr₆ octahedron, angles 86 to 96°]", "Br": "1 Pa at 2.81 Å, 1 Na at 2.93 Å and 1 Cs at 3.56 Å"}, "lowest_mixture_of_other_formulas": [{"formula": "Cs2PaBr6", "space_group": "Fm-3m", "share_of_atoms": 0.5, "formation_energy_eV_per_atom": -1.963, "structure_is_by_analogy": true}, {"formula": "Na2PaBr6", "space_group": "P-31c", "share_of_atoms": 0.5, "formation_energy_eV_per_atom": -1.747, "structure_is_by_analogy": true}], "energy_above_that_mixture_meV_per_atom": 48}, "structure": {"cell": {"a": 7.423, "c": 15.668}, "sites": [["Cs", "2b", 0, 0, 0], ["Na", "2c", "1/3", "2/3", 0.25], ["Pa", "2d", "2/3", "1/3", 0.25], ["Br", "12i", 0.0125, 0.3745, 0.6456]], "relaxed_in": "r²SCAN+rVV10", "before_relaxation": {"source": "a calculated one from the Alexandria database", "space_group": "P-31c", "cell": {"a": 7.643, "c": 16.014}, "sites": [["Cs", "2b", 0, 0, 0], ["Na", "2c", "1/3", "2/3", 0.25], ["Pa", "2d", "2/3", "1/3", 0.25], ["Br", "12i", 0.0202, 0.3801, 0.6478]]}}, "notes_on_the_results": {"notes": ["Through its 6 Br, Na shares edges with 3 Pa. Through its 6 Br, Pa shares edges with 3 Na. That count leaves out Cs.", "The formation energy is relative to bcc Cs, bcc Na, tetragonal Pa and solid Br₂.", "The magnetic order is undecided, since the lowest states are too close to rank with confidence. The spins lie 7.4 Å or more apart and hardly couple, so they would be paramagnetic at all but the lowest temperatures.", "The band gap is direct, at Γ. Both edges of the gap belong to the majority spin. r²SCAN puts the filled 5f levels of protactinium too high and the empty ones too low, so the real gap may be much wider than r²SCAN's, as it was by 1.5 to 2 eV in our tests of three dioxides."]}, "run_times": {"relaxation_and_ground_state": ["The learned potential PET-MAD, first guess at the structure, which DFT may not use (18 atoms): 15 s on 4 vCPUs (AMD EPYC).", "r²SCAN+rVV10 single point, 5 runs (18 atoms): from 11 s (12 k-points, light settings) to 22 s (12 k-points, spin-polarised) on 4 vCPUs, summing to 91 s.", "r²SCAN+rVV10 single point, 5 runs (spin-polarised, light settings): from 13 s (36 atoms, 6 k-points) to 32 s (36 atoms, 16 k-points) on 16 vCPUs, summing to 98 s.", "r²SCAN+rVV10 relaxation, 3 runs (18 atoms, spin-polarised): from 16 s to 20 s (both of those: 75 k-points, 2 steps) on 16 vCPUs (AMD EPYC), summing to 53 s.", "r²SCAN+rVV10 single point with band energies, 3 runs (18 atoms, spin-polarised): from 13 s (12 k-points, bands at 9 k-points) to 23 s (75 k-points, bands at 31 k-points) on 16 vCPUs, summing to 56 s.", "r²SCAN+rVV10+SOC single point with band energies, 2 runs (18 atoms, 12 k-points): 29 s (bands at 9 k-points) and 43 s (with a search for the band edges over many further k-points) on 16 vCPUs (Intel Xeon).", "Together these used 81 vCPU-minutes."]}}